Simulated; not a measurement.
{"formula": "Ru2Ge3", "space_group": "P-4c2", "property": "the band gap as a Kohn–Sham gap plus an explicit derivative discontinuity", "method": {"name": "the GLLB-SC potential, starting from the crystal as relaxed in r²SCAN", "program": "GPAW 26.7.0", "run_in": "GLLB-SC", "in_general": "Kuisma and colleagues' potential (2010) models exact exchange, and jumps when an electron is added. It runs self-consistently on the ground state's structure, in any antiferromagnetic order, without spin–orbit coupling. Against measured gaps (Tran and Blaha's list, 2017), at measured cells, ours err by 0.35 eV without bias for 29 common s–p semiconductors. They average 0.8 eV too high for 19 wide-gap insulators, and 0.9 too low for four copper(I) compounds. GPAW gives the levels and the discontinuity, and our own scripts find the band edges. Any check in JDFTx uses pseudopotentials from an atomic solver of our own, since it can't read GPAW's files."}, "structure": {"cell": {"a": 5.736, "c": 9.278}, "sites": [["Ru", "2a", 0, 0, 0.25], ["Ru", "2d", 0.5, 0.5, 0], ["Ru", "4i", 0, 0.5, 0.1233], ["Ge", "4e", 0.3265, 0.3265, 0.25], ["Ge", "8j", 0.1517, 0.2823, 0.9143]], "relaxed_in": "r²SCAN", "starting_structure": "a calculated one from the Materials Project"}, "values": {"band_gap_in_GLLB-SC_in_eV": 0.25, "excess_of_the_least_direct_gap_over_the_band_gap_in_GLLB-SC_in_eV": 0}, "notes_on_the_results": {"notes": ["Band gap in GLLB-SC, by GPAW, on the structure that r²SCAN gave: 0.25 eV, direct, at Γ.", "The Kohn–Sham levels lie 0.18 eV apart, and the derivative discontinuity raises the empty ones by 0.07 eV.", "Band gap in r²SCAN itself, by our DFT code in the ground state: 0.46 eV, direct, at Γ."]}, "run_times": {"this_calculation": ["GPAW, GLLB-SC ground state and band-edge search (20 atoms, 64 k-points): 5.7 min on 16 vCPUs (AMD EPYC)."]}}